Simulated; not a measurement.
{"formula": "HgGeSb2", "space_group": "I-42d", "property": "plasma frequency and Fermi velocity", "method": {"name": "r²SCAN+rVV10", "program": "The DFT code and BoltzTraP2 26.3.1", "known_error": "In our tests on 28 metals, its plasma frequencies missed the measured ones by 13% in the median and were mostly too high, most of all in the magnets Fe and FeSn, at 1.7 and 2.6 times the measured."}, "notes": ["BoltzTraP2 interpolated the bands from 3848 irreducible k-points. The sums over the Fermi surface are at 300 K, without spin–orbit coupling. The plasma frequency is Drude's, unscreened. All electrons are taken to have one mean free path λ, which isn't calculated. Correlations that make electrons heavier are left out."], "caution": "Some of these results are doubtful; see the notes after them.", "values": {"plasma_frequency_eV": 0.46, "rms_fermi_velocity_1e5_m_per_s": 3.48, "resistivity_times_mean_free_path_1e-16_ohm_m2": 884, "lowest_plasma_frequency_eV": 0.45, "highest_plasma_frequency_eV": 0.46, "resistivity_times_mean_free_path_along_best_axis_1e-16_ohm_m2": 865, "resistivity_times_mean_free_path_along_worst_axis_1e-16_ohm_m2": 924}, "structure": {"cell": {"a": 6.351, "c": 12.296}, "sites": [["Hg", "4a", 0, 0, 0], ["Ge", "4b", 0, 0, 0.5], ["Sb", "8d", 0.2674, 0.25, 0.125]], "relaxed_in": "r²SCAN+rVV10", "starting_structure": "a calculated one from the Alexandria database"}, "ground_state": {"method": "r²SCAN+rVV10", "program": "dft", "energy_above_hull_meV_per_atom": 97, "magnetic_order": "none"}, "notes_on_the_results": {"notes": ["The plasma frequency is 0.46 eV in the ab plane and 0.45 along c, with a root mean square of 0.46. On their own k-mesh, these sums have 0.020 states per eV and atom at the Fermi level.", "The resistivity times λ is 865 × 10⁻¹⁶ Ω m² in the ab plane and 924 along c, with a harmonic mean of 884.", "In this method it has few carriers, whose number rests on a slight overlap of the bands, so these figures are only rough.", "The remaining notes are on the crystal's structure and ground state.", "The ground state's bands, in r²SCAN+rVV10, touch or overlap only slightly, and that functional can close a real gap."]}, "run_times": {"this_property": ["r²SCAN+rVV10 single point with band energies (8 atoms, 5×5×5 k-mesh, bands at 38 k-points): 19 s on 4 vCPUs (AMD EPYC).", "r²SCAN+rVV10 single point with band energies, 11 runs (8 atoms, 5×5×5 k-mesh): from 14 s (bands at 210 k-points) to 1.7 min (bands at 1,924 k-points) on 16 vCPUs (AMD EPYC), summing to 7.8 min.", "BoltzTraP2, band interpolation and Boltzmann transport, 5 runs (8 atoms, 4 bands): from 5 s (210 irreducible k-points) to 20 s (1,352 irreducible k-points) on 4 vCPUs (AMD EPYC), summing to 44 s.", "BoltzTraP2, band interpolation and Boltzmann transport (8 atoms, 4 bands, 3,848 irreducible k-points): 94 s on 32 vCPUs (AMD EPYC).", "Together these used 3.0 vCPU-hours."]}}